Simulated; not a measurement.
{"formula": "YInWO6", "space_group": "P4_2nm", "property": "spin–orbit splittings at the band edges", "method": {"name": "r²SCAN with spin–orbit coupling", "program": "dft", "known_error": "In our tests on 11 semiconductors with no atom heavier than tellurium, r²SCAN's split-off energies were typically 5% under the measured ones (in Carrier and Wei, arXiv:cond-mat/0403409), while its gaps are usually too narrow, and its spin splittings have had only one test against measurement (Sakano et al., arXiv:1205.3005)."}, "notes": ["The bands, and so the gap, were made self-consistent with spin–orbit coupling, with no atom moved.", "Coordinates of k are in the reciprocal axes of the conventional cell.", "The remaining notes are on the crystal's structure and ground state.", "The gap in r²SCAN is typically 20 to 30% too narrow, by our tests."], "values": {"r²SCAN_gap_without_the_coupling_eV": 2.84, "r²SCAN_gap_with_the_coupling_eV": 2.81, "valence_top_at": "Γ", "conduction_bottom_at": "near k = (0.37, 0.37, 0.5)", "valence_spin_splitting_meV": 0, "valence_spin_splitting_coefficient_α_eV_Å": "under 0.05", "conduction_spin_splitting_meV": 150}, "structure": {"cell": {"a": 4.895, "c": 9.72}, "sites": [["Y", "2a", 0, 0, 0], ["In", "2a", 0, 0, 0.3306], ["W", "2a", 0, 0, 0.6669], ["O", "4c", 0.1806, 0.1806, 0.514], ["O", "4c", 0.1905, 0.1905, 0.8077], ["O", "4c", 0.2213, 0.2213, 0.1706]], "relaxed_in": "r²SCAN", "starting_structure": "a calculated one from the Alexandria database"}, "ground_state": {"method": "r²SCAN", "program": "dft", "energy_above_hull_meV_per_atom": 68, "magnetic_order": "none"}, "notes_on_the_results": {"notes": ["Without the coupling, neither edge is a threefold level that lies clear of the other bands, so no split-off energy is given.", "Spins at the valence edge: the band's two branches lie within 1 meV of each other. Near Γ they have no splitting that is linear in k, or one with a coefficient under 0.05 eV Å.", "Spins at the conduction edge: the band's two branches lie 153 meV apart. The edge is a valley away from the k-points at which time reversal makes them meet, so it has no linear coefficient."]}, "run_times": {"this_property": ["r²SCAN+SOC single point with band energies (18 atoms, 75 k-points, with a search for the band edges over many further k-points): 34 s on 16 vCPUs (AMD EPYC)."]}}